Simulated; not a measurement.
{"formula": "VO2", "space_group": "C2/c", "property": "band gap and magnetic moments under pressure", "method": {"name": "r²SCAN+U (U = 1 eV on V), from cells of slightly less and more volume with the shape and atoms relaxed, at 0 K", "program": "dft", "known_error": "In our tests of r²SCAN on nine mostly stiff crystals without moments, the gap's dE/d ln V was on average 1.0 eV from the measured one and its dE/dP 7 meV per GPa, though a soft crystal's error per GPa can be many times that, and those tests say nothing of a magnet's slopes."}, "notes": ["The remaining notes are on the crystal's structure and ground state.", "In our tests on oxides, the gap in r²SCAN with a U missed measured ones by 0.5 eV on average, and was about as often too wide as too narrow.", "r²SCAN+U can choose the wrong magnetic order, or give one to a crystal that really has none.", "With a U, an order of the d orbitals can distort a crystal far more than it really does."], "caution": "The crystal's structure or ground state is in some doubt; see the notes after the results.", "structure": {"cell": {"a": 5.586, "b": 8.249, "c": 6.213, "beta": 91.24}, "sites": [["V", "4a", 0, 0, 0], ["V", "4e", 0, 0.3569, 0.25], ["O", "8f", 0.0005, 0.2366, 0.0352], ["O", "8f", 0.2347, 0.0234, 0.7461]], "relaxed_in": "r²SCAN+U (U = 1 eV on V)", "starting_structure": "a calculated one from the Open Quantum Materials Database"}, "values": {"gap_slope_with_pressure_meV_per_GPa": -19.1, "gap_slope_with_log_volume_eV": 1.83, "least_direct_gap_slope_with_log_volume_eV": 2.79, "log_moment_slope_with_log_volume": 0.09, "hydrostatic_bulk_modulus_GPa": 95.7}, "measured": ["Measured on VO2 (monoclinic M1, P21/c): bulk modulus 194 GPa (single crystal, 300 K, single-crystal XRD equation of state)."], "ground_state": {"method": "r²SCAN+U", "program": "dft", "energy_above_hull_meV_per_atom": 22, "band_gap_eV": 0.72, "magnetic_order": "ferromagnetic", "kind_of_order_is_decided_in_this_method": false}, "notes_on_the_results": {"notes": ["With 2% less and more volume (steps of 0.02 in ln V), and the shape and atoms relaxed, in the same magnetic order, the pressure changes by +1.96 and −1.86 GPa, which is a bulk modulus of 95.7 GPa. Each 1% of volume changes a by 0.08%, b by 0.51% and c by 0.40%, and the angles too.", "The r²SCAN+U gap changes by −36 meV when squeezed and by +37 meV when stretched, so dE/d ln V is 1.83 eV and dE/dP is −19.1 meV per GPa.", "The least direct gap changes by −59 meV when squeezed and by +52 meV when stretched, so its dE/d ln V is 2.79 eV and its dE/dP is −29.2 meV per GPa.", "The integral of the spin density's size, which is 0.38 μB per atom, changes by −0.17% when squeezed and by +0.17% when stretched, so d ln m/d ln V is 0.09. The net moment doesn't change.", "The remaining notes are on the crystal's structure and ground state.", "The crystal's relaxation began in space group Cmcm with 12 atoms in the primitive cell, and didn't keep that symmetry.", "The crystal lies 22 meV per atom above another structure of this formula, one from our own calculations in space group P2_1/c.", "Another structure of this formula, a measured one (COD 3000344) in space group P2_1/c, lies 13 meV per atom below the crystal.", "The magnetic order is undecided, since the lowest states are too close to rank with confidence."]}, "run_times": {"this_property": ["r²SCAN+U relaxation in a fixed cell, 9 runs (24 atoms, 140 k-points, spin-polarised): from 61 s (1 step) to 3.4 min (6 steps) on 16 vCPUs (AMD EPYC), summing to 19 min.", "r²SCAN+U single point, 2 runs (12 atoms, 280 k-points, spin-polarised): 18 to 19 s each on 16 vCPUs (AMD EPYC).", "r²SCAN+U single point with band energies, 3 runs (12 atoms, spin-polarised): from 14 s (294 k-points, bands at 64 k-points) to 35 s (280 k-points, bands at 106 k-points) on 16 vCPUs (AMD EPYC), summing to 69 s.", "Together these used 5.5 vCPU-hours."]}}